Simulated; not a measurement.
{"formula": "TbHo3S6", "space_group": "P2_1/m", "property": "point defect", "of": {"defect": "N on S's site", "site": ["S", "2e", 0.3973, 0.25, 0.5623]}, "method": {"name": "r²SCAN supercell at one k-point, searched from several starting structures in PBEsol, corrected for its size, and set against HSE06's band edges", "program": "VASP 6.6.1, with our DFT code for the band edges and the permittivity, and pydefect 0.10.1 for the correction", "known_error": "Twenty-four acceptors' levels were 0.26 eV from measured ones on average, and mostly too deep, and localised holes were up to 0.8 eV too deep; formation energies were 0.5 eV off for Schottky and Frenkel pairs, nearly all in halides, and a like calculation of neutral oxygen vacancies was 0.8 eV off."}, "notes": ["N₂ is taken as no richer than at 1000 K and 1 bar, and all else is at 0 K.", "Only the nearest neighbours are listed, so longer bonds may be left out.", "The remaining notes are on the crystal's structure and ground state.", "Tb and Ho are calculated as trivalent, with their 4f electrons held in the core, so those moments and levels are left out. Their PAW files are pslibrary's, regenerated with an added f projector that was set by agreement with VASP.", "The gap in r²SCAN is typically 20 to 30% too narrow, by our tests."], "structure": {"cell": {"a": 10.966, "b": 3.925, "c": 11.233, "beta": 108.77}, "sites": [["Tb", "2e", 0.0452, 0.25, 0.1913], ["Ho", "2e", 0.1611, 0.25, 0.5843], ["Ho", "2e", 0.4343, 0.25, 0.3317], ["Ho", "2e", 0.682, 0.25, 0.0032], ["S", "2e", 0.1122, 0.25, 0.9626], ["S", "2e", 0.3973, 0.25, 0.5623], ["S", "2e", 0.4774, 0.25, 0.1127], ["S", "2e", 0.7433, 0.25, 0.7757], ["S", "2e", 0.8077, 0.25, 0.2509], ["S", "2e", 0.9184, 0.25, 0.5975]], "relaxed_in": "r²SCAN", "starting_structure": "a calculated one from the Alexandria database"}, "values": {"host_band_gap_eV": 1.9, "stable_charges": [0, -1], "further_charges_may_be_stable": true, "transition_levels": [{"charges": "0/-1", "above_valence_band_eV": 0.29, "below_conduction_band_eV": 1.6, "kind": "hole localised at the defect"}], "formation_energy_with_fermi_level_at_valence_band_top_eV": {"+1": 2.79, "0": 1.99, "-1": 2.28}, "formation_energy_with_fermi_level_in_mid_gap_eV": 1.33, "growth_for_these_energies": {"favours_the_defect": "most", "chemical_potentials_from_elements_at_0_K_eV": {"N": -1.03, "S": -1.91}, "in_equilibrium_with": ["N₂ gas at 1000 K and 1 bar", "solid Ho₂S₃ (structure by analogy)", "solid Ho₄N₂S₃ (structure by analogy)"]}, "unpaired_electrons": {"0": 1, "-1": 0}, "capture_of_a_carrier": {"charge_before": 0, "captures": "electron", "zero_phonon_line_eV": 1.6, "relaxation_energy_eV": 0.68, "mean_phonon_energy_meV": 28, "huang_rhys_factor": 24.4, "classical_barrier_to_nonradiative_capture_eV": 0.31, "emission_peak_if_radiative_eV": 0.92, "emission_width_at_300_K_eV": 0.46}}, "ground_state": {"method": "r²SCAN", "program": "our DFT code", "energy_above_hull_meV_per_atom": 3, "magnetic_order_without_4f_moments": "none"}, "notes_on_the_results": {"notes": ["Charges from +1 to −1 were calculated, in a supercell of 60 atoms whose images lie 11.0 Å apart. There, at one mean-value k-point, away from Γ, VASP relaxed twelve defect structures with PBEsol, and then, with r²SCAN, the best at each charge that the defect held. A relaxation stops, often at its first step in the second functional, once it is predicted to gain under 4 meV more in the first or 8 meV in the second, and that gain is counted. One that runs out of steps may have up to 50 meV left. The size correction (after Kumagai and Oba) uses a static permittivity of 14.6 to 17.7 by axis. Of three sites it is on the one that is lowest at a charge of −1, by 0.16 and 0.82 eV in PBEsol. Its other charges were started only there, and on another site its levels may differ. Of the six sites that S has, only three were calculated.", "Aligned by the mean electrostatic potential, HSE06's valence-band top lies 0.36 eV below r²SCAN's, and its conduction-band bottom 0.10 eV above r²SCAN's, whose gap is 1.44 eV with the supercell's settings. The 4f electrons of Tb and Ho are held in the core, so any band edge, level or trapping that they would bring is left out. Unless it is said below, a deep level stays put while those edges move, so its depth changes by that edge's shift.", "At the level (0/−1) the hole is localised on a pair of S that were 3.30 Å apart. Its energy is taken from the orbital that it empties, in the distorted cell with that orbital filled, since r²SCAN would spread it out, and moves with the valence-band top from r²SCAN to HSE06. It isn't known whether the defect can turn positive, since no starting structure put a second hole into the first one's distortion.", "At a charge of −1, it has 4 Ho at 2.28 to 2.34 Å, where S had 4 Ho at 2.68 to 2.75 Å. At a charge of 0 the defect has the localised hole. It is shared by two S, which close from 3.30 to 2.88 Å and hold 37% and 24% of its orbital.", "These energies put the crystal 3 meV per atom above its competing phases of other formulas, which is within the functional's error, so it is taken as level with them, which narrows the chemical potentials' range or fixes them.", "At a charge of 0 the defect can capture an electron from the conduction-band bottom, which frees 1.60 eV. The atoms then move, by 3.7 amu^½ Å in mass-weighted distance, and give 0.68 eV to phonons, so the emission peaks at 0.92 eV. Of that relaxation, 0.16 eV is the correction for the cell's size, mostly for the ions' polarisation beyond it. The motion and its forces are only those within the cell. By the forces that set off that motion, the phonons' mean energy is 28 meV, and so the Huang–Rhys factor is 24. That makes the band 0.33 eV wide at half its height in the cold, and 0.46 eV at 300 K. The two states' parabolas cross 0.31 eV up, which is the classical barrier to capture without light. Any error in HSE06's gap passes into these energies. Stiff modes rule the phonons' mean energy, so the Huang–Rhys factor is a lower bound. In our tests in GaN, this method's emission peaks were 0.15 to 0.9 eV too low."]}, "run_times": {"this_property": ["Our DFT code, r²SCAN single point (20 atoms, 24 k-points): 16 s on 4 vCPUs (Intel Xeon).", "Our DFT code, HSE06 single point (20 atoms, 48 k-points): 2.0 min on 32 vCPUs (Intel Xeon).", "Our DFT code, r²SCAN single point with band energies (20 atoms, 48 k-points, bands at 4 k-points): 31 s on 4 vCPUs (Intel Xeon).", "Our DFT code, r²SCAN DFPT Γ-point phonons, permittivity and Born charges with their ground state (20 atoms, 48 k-points, 336-point k-mesh for the field's response in a reduced basis): 26 min on 16 vCPUs (Intel Xeon).", "pydefect, finite-size charge corrections, 19 runs: 2 to 4 s each on 4 vCPUs (AMD EPYC), summing to 43 s.", "Its runs, timed or not, include those on the perfect crystal, and any on an element, but not those behind its hull of competing phases."]}}